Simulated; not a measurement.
{"step": "Al(CH3CH(CH2)CH3)2* + Co(tmeda)Cl2* → Al(CH3CH(CH2)CH3)2Cl* + Co(tmeda)Cl*", "abbreviations": {"CH3CH(CH2)CH3": "isobutyl, C4H9", "tmeda": "tetramethylethylenediamine, C6H16N2"}, "face": "CoAl(110)", "about": "Part of a network of reactions for the thermal atomic layer deposition of CoAl on itself. The slab was cut from the crystal at rev-vdW-DF2's lattice (a = 2.839 Å), and is 6.2 Å thick, with its lowest 50% of atoms held and Al and Co outermost. It's the face that NiAl and RhAl have lowest in rev-vdW-DF2, and its surface energy is 5% above that of CoAl's own lowest, (210), at the middle of the film's range of chemical potentials. In rev-vdW-DF2's tests of this slab with Cl, CO and an adatom, a finer k-mesh than the energies' moved an energy of adsorption by up to 0.02 eV (0.8%), a wider cell (where the site was the same) by 0.006 eV (0.3%), and more held layers by 0.04 eV (1.9%), where the percentages are of those energies' mean size. The clean slab has no moment in rev-vdW-DF2, but r²SCAN+rVV10 has a magnetic state that is 41 meV an atom lower, which isn't used.", "method": "Plane-wave PAW DFT in our DFT code. rev-vdW-DF2 made the structures and vibrations, from starts that learned potentials proposed, and r²SCAN+rVV10, optB88-vdW and RPBE are single points on those structures. optB88-vdW is close kin to rev-vdW-DF2, so their agreement shows little, and RPBE has no dispersion, so it binds large fragments too weakly. A star marks what is adsorbed. Each fragment is alone in its cell on a clean face, where a film that grows is crowded and rough. Energies are electronic, with no zero-point energy unless they say so. The slab is Al56Co56, with its lowest 56 atoms held, in a cell of 1.60 nm² by 25 Å, with a dipole correction. Its k-mesh is 2×2 shifted for structures and 2×2 shifted for energies, which are extrapolated from a Gaussian smearing of 0.2 eV. Each energy had a search for lower electronic states. rev-vdW-DF2's also tested for a magnet, and the other methods have spin only where it found one. Wavenumbers are with the slab held still, so by the reduced mass the stretch of a bond to one of its atoms is too low, by up to about half where that atom is much the lighter. Reactants and products are each at their lowest found, and apart, from runs that aren't among those timed here. For a metal complex that any cycle doses, a whole silane, H2, O2, O3 and N2O, that is only among the forms in which it lands from the gas. Atoms count as bonded within 1.22 times the sum of their covalent radii plus 0.1 Å, and hollows of different stacking aren't told apart.", "search": "The learned potential PET-MAD began 18 scans and 40 guesses with the bonds half made, and refined the lowest, which it also tried at 24 other places. Another learned potential climbed from 32 copies of the lowest tops. DFT tried 3 of the lowest paths, and a lower one may exist. Moves between sites and conformers are taken to be faster than the step. One calculator jumped between all these structures, which is the likely cause of any warning on its trajectory's energy.", "known_errors": ["Against 15 barriers of small molecules on Ru, Rh, Ir and NiAl, derived from measurements (three are those of functionals that match molecular beams, one of them RPBE), the mean absolute error was 0.41 eV (46% of the mean size) in rev-vdW-DF2, 0.50 (55%) in r²SCAN+rVV10, 0.35 (39%) in optB88-vdW and 0.16 (18%) in RPBE. On average rev-vdW-DF2 put the 7 from the gas 0.56 eV (77%) too low, the 5 splittings on the surface 0.29 eV (31%) too low and the 3 recombinations 0.28 eV (22%) too high. In rev-vdW-DF2, 29 differences between them of over 0.2 eV (0.87 on average) were 58% off, and 86% had the right sign. So rev-vdW-DF2 missed our pass mark (0.2 eV and 25%, with differences under 50% off and 85% right in sign). RPBE met it. Trends between faces are barely tested. No measured case had a halogen, a precursor or a large ligand, or was on Mo or a silicide.", "In all 26 whole reactions that were checked against tabulated enthalpies (of metal halides, carbonyls and RuO₄), all four methods put the way from the gaseous precursor to the film too far uphill, by a mean 1.6 to 1.9 eV a molecule (47% to 57% of the mean size). Their spread doesn't show this error, and how it's shared among the steps is unknown.", "A random 162 steps were searched again on PET-MAD alone, about three times as hard and from another seed. In rev-vdW-DF2 its top was over 0.1 eV lower (about 14% of a typical barrier) in 24, and that much higher in 11. Only 10 of the lower ones were converged saddles that lead to the products, and those were at most 0.5 eV lower.", "As a test of the program alone, VASP made r²SCAN+rVV10 single points on the same structures for 1099 steps of smaller fragments without spin. Its barriers differed from our DFT code's by a mean 0.004 eV (0.6% of their mean size), and by at most 0.03."], "outcome": "On the lowest proposed path DFT found no saddle, and its start relaxed straight to the products. The top is no stationary point: DFT relaxed it with its reacting coordinates held where PET-MAD's path was highest, and with springs on any other bond within the adsorbate that was about to part.", "top_above_the_reactants_eV": {"r²SCAN+rVV10": -0.47, "optB88-vdW": -0.57, "RPBE": -0.03}, "reaction_energy_eV": {"rev-vdW-DF2": -0.66, "optB88-vdW": -0.64, "signs": "agree"}, "rates": {"about": "By transition-state theory, at kT/h over the highest in free energy of the top and the two sides, with no tunnelling, diffusion or count of equivalent paths. Where two fragments meet, a constant is per site, and is to be multiplied by both coverages. The adsorbate's atoms vibrate harmonically on a rigid slab, with imaginary modes and those under 50 cm⁻¹ raised to that, which understates the entropy of what is loosely bound.", "°C": [200, 300, 400], "forward": {"rev-vdW-DF2_zero_point_change_to_the_top_eV": 0.01, "rev-vdW-DF2_prefactor_over_the_top_at_300_°C_per_s": "1.1e+12", "log10_rate_constant_per_s": {"rev-vdW-DF2": [13.0, 13.1, 13.1], "r²SCAN+rVV10": [13.0, 13.1, 13.1], "optB88-vdW": [13.0, 13.1, 13.1], "RPBE": [12.3, 12.2, 12.2], "range": [0.7, 0.9, 0.9], "range_without_RPBE": [0.0, 0.0, 0.0]}}, "backward": {"rev-vdW-DF2_zero_point_change_to_the_top_eV": 0.0, "rev-vdW-DF2_prefactor_over_the_top_at_300_°C_per_s": "1.5e+12", "log10_rate_constant_per_s": {"rev-vdW-DF2": [6.3, 7.5, 8.5], "r²SCAN+rVV10": [5.8, 7.1, 8.1], "optB88-vdW": [6.5, 7.7, 8.6], "RPBE": [5.1, 6.4, 7.2], "range": [1.4, 1.3, 1.4], "range_without_RPBE": [0.7, 0.6, 0.5]}}}, "in_rev-vdW-DF2": {"apart": {"Al(CH3CH(CH2)CH3)2*": "Al to 1 Co", "Co(tmeda)Cl2*": "Co to 1 Al and 1 Co; Cl to 2 Al and 1 Co; Cl to 1 Co", "Al(CH3CH(CH2)CH3)2Cl*": "Al to 1 Al and 2 Co; Cl to 1 Co", "Co(tmeda)Cl*": "Co to 2 Al and 1 Co; Cl to 1 Co"}, "along_the_path": {"top": {"eV_against_the_top_on_the_structures_mesh": 0.0, "parting_Co28–Cl54_Å": 2.65, "forming_Al1–Cl54_Å": 3.28, "bonded": "Al to 1 Co; Co to 2 Al and 2 Co; Cl to 1 Al and 1 Co (×2)"}, "after": {"eV_against_the_top_on_the_structures_mesh": -0.14, "parting_Co28–Cl54_Å": 3.47, "forming_Al1–Cl54_Å": 2.69, "bonded": "Al to 2 Al and 1 Co; Co to 2 Al and 1 Co; Cl to 1 Al and 1 Co (×2)"}}, "at_the_top": {"bonds_to_the_slab_Å": {"Al1–Co(s)": [2.36], "Co28–Al(s)": [2.5, 2.56], "Co28–Co(s)": [2.72, 2.81], "Cl53–Co(s)": [2.24], "Cl53–Al(s)": [2.71], "Cl54–Co(s)": [2.25], "Cl54–Al(s)": [2.84]}, "own_bonds_Å": {"Al1–C2": 2.01, "C2–C5": 1.52, "C5–H6": 1.15, "C5–C7": 1.53, "C5–C11": 1.53, "Al1–C15": 2.01, "C15–C18": 1.52, "C18–H19": 1.15, "C18–C20": 1.53, "C18–C24": 1.53, "Co28–N33": 2.23, "C29–N33": 1.48, "N33–C34": 1.48, "N33–C38": 1.49, "C38–C41": 1.52, "Co28–N44": 2.19, "C41–N44": 1.49, "N44–C45": 1.49, "N44–C49": 1.48, "Co28–Cl53": 2.53, "Co28–Cl54": 2.65}, "bader_charge_e": -0.39, "bader_charges_e": {"Al1": 1.97, "C2": -0.64, "C5": 0.07, "C7": 0.02, "C11": 0.01, "C15": -0.63, "C18": 0.07, "C20": 0.01, "C24": 0.02, "Co28": 0.29, "C29": 0.3, "N33": -0.94, "C34": 0.28, "C38": 0.3, "C41": 0.3, "N44": -0.93, "C45": 0.29, "C49": 0.28, "Cl53": -0.63, "Cl54": -0.64}, "work_function_eV": {"clean": 5.01, "with_it": 3.74}, "d_band_centre_of_the_bonded_atoms_when_clean_eV": -0.72, "moment_of_the_cell_μB": 3.95, "largest_move_of_a_slab_atom_Å": 0.17, "wavenumbers_cm-1": "23i 30 43 49 53 57 61 70 75 83 85 90 96 102 115 124 132 135 138 141 153 186 187 194 200 207 220 229 233 235 244 245 249 259 263 273 279 283 312 331 332 345 373 375 379 385 429 437 443 445 470 501 537 573 593 605 633 759 783 808 816 877 886 910 930 931 935 939 949 979 981 984 993 997 1019 1020 1028 1042 1079 1081 1096 1104 1110 1141 1143 1150 1152 1159 1164 1183 1215 1219 1221 1238 1245 1256 1263 1268 1330 1335 1338 1354 1357 1363 1378 1381 1384 1387 1407 1415 1416 1420 1423 1424 1424 1426 1427 1428 1435 1437 1438 1440 1441 1446 1447 1449 1451 1452 2357 2383 2866 2881 2884 2887 2889 2892 2896 2901 2903 2907 2909 2913 2915 2930 2961 2963 2964 2968 2969 2974 2975 2978 2981 2988 2990 3000 3008 3023 3061 3069 3069 3075", "structure_Å": "Al1 0.00 0.00 2.21; C2 1.10 1.13 3.45; H3 1.20 0.58 4.40; H4 0.41 1.97 3.67; C5 2.46 1.68 3.02; H6 2.43 1.85 1.89; C7 2.82 3.03 3.63; H8 2.02 3.76 3.45; H9 2.94 2.93 4.73; H10 3.76 3.43 3.21; C11 3.58 0.68 3.28; H12 3.67 0.50 4.37; H13 4.56 1.05 2.93; H14 3.39 -0.29 2.79; C15 -1.16 -1.20 3.33; H16 -1.09 -0.86 4.38; H17 -0.65 -2.18 3.30; C18 -2.63 -1.39 2.95; H19 -2.68 -1.46 1.81; C20 -3.47 -0.18 3.36; H21 -3.47 -0.08 4.46; H22 -4.51 -0.27 3.02; H23 -3.06 0.76 2.94; C24 -3.25 -2.69 3.46; H25 -2.66 -3.56 3.14; H26 -3.27 -2.69 4.56; H27 -4.28 -2.82 3.09; Co28 3.28 -4.88 1.93; C29 4.73 -2.78 3.80; H30 5.05 -2.26 2.88; H31 3.75 -2.39 4.08; H32 5.45 -2.56 4.61; N33 4.68 -4.24 3.55; C34 6.08 -4.68 3.38; H35 6.11 -5.75 3.17; H36 6.53 -4.14 2.53; H37 6.67 -4.46 4.29; C38 4.08 -4.93 4.72; H39 4.38 -5.98 4.67; H40 4.49 -4.51 5.66; C41 2.57 -4.81 4.73; H42 2.16 -5.23 5.67; H43 2.27 -3.75 4.69; N44 1.96 -5.49 3.55; C45 1.90 -6.96 3.81; H46 1.55 -7.47 2.90; H47 1.18 -7.15 4.63; H48 2.88 -7.35 4.09; C49 0.55 -5.05 3.42; H50 -0.02 -5.30 4.35; H51 0.08 -5.57 2.57; H52 0.50 -3.97 3.24; Cl53 4.39 -7.15 2.02; Cl54 2.09 -2.52 2.08; Co(s) -0.15 0.13 -0.14; Al(s) 4.56 -3.92 -0.06; Al(s) 2.04 -5.64 -0.10; Co(s) 2.22 -3.20 -0.06; Co(s) 4.38 -6.35 -0.08; Al(s) 4.46 -8.91 -0.04; Al(s) 2.14 -0.66 -0.07"}}, "notes": ["Whatever has over nine atoms other than H is in a wider cell than the rest. Each energy is taken against its own cell's clean slab.", "In rev-vdW-DF2, r²SCAN+rVV10, optB88-vdW, RPBE the top lies below the reactants or the products, so the barrier is only the rise to the higher of those."], "doubts": ["Some of these results are doubtful; see the notes after them."], "notes_on_the_results": {"doubts": ["Co(tmeda)Cl2* has a moment, but r²SCAN+rVV10 would make the whole slab a magnet. So that method ran without spin, and its energy includes rev-vdW-DF2's change with spin, of -0.65 eV.", "Co(tmeda)Cl2* has a moment in RPBE that differs from rev-vdW-DF2's by over 2 μB, so that energy may include the slab's own magnetism.", "Co(tmeda)Cl* has a moment, but r²SCAN+rVV10 would make the whole slab a magnet. So that method ran without spin, and its energy includes rev-vdW-DF2's change with spin, of -0.22 eV.", "The top has a moment, but r²SCAN+rVV10 would make the whole slab a magnet. So that method ran without spin, and its energy includes rev-vdW-DF2's change with spin, of -0.57 eV.", "The top has a moment in RPBE that differs from rev-vdW-DF2's by over 2 μB, so that energy may include the slab's own magnetism."]}, "run_times": ["a search for a fragment's poses with the learned potential PET-MAD (139 atoms): 1,090 s on 16 vCPUs (AMD EPYC).", "a search for a step's saddles with the learned potential PET-MAD (166 atoms): 3,616 s on 16 vCPUs (Intel Xeon).", "rev-vdW-DF2 search for a saddle and its ends in our DFT code, with the learned potential PET-MAD choosing the steps (166 atoms): 6,731 s on 16 vCPUs (AMD EPYC).", "rev-vdW-DF2 relaxation of a slab in our DFT code (112 atoms): 90 s on 16 vCPUs (AMD EPYC).", "rev-vdW-DF2 single point on a slab in our DFT code, with a search for lower electronic states, 4 runs (112 to 166 atoms): 39 to 1,601 s each on 16 vCPUs (AMD EPYC, Intel Xeon).", "r²SCAN+rVV10 single point on a slab in our DFT code, with a search for lower electronic states, 2 runs (112 to 166 atoms): 229 to 595 s each on 16 vCPUs (AMD EPYC, Intel Xeon).", "optB88-vdW single point on a slab in our DFT code, with a search for lower electronic states, 2 runs (112 to 166 atoms): 59 to 698 s each on 16 vCPUs (AMD EPYC).", "RPBE single point on a slab in our DFT code, with a search for lower electronic states, 2 runs (112 to 166 atoms): 37 to 1,526 s each on 16 vCPUs (AMD EPYC).", "searches for saddles and their ends with a learned potential, and not DFT (166 atoms): 35 s on one shared H100.", "rev-vdW-DF2 force constants of an adsorbate by finite differences in our DFT code, 9 runs (166 atoms): 1,706 to 5,248 s each on 16 vCPUs (AMD EPYC, Intel Xeon)."]}